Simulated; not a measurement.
{"formula": "CaCo2Ge2", "space_group": "I4/mmm", "property": "dilute substitutional solute", "of": {"solute": "Pd"}, "method": {"name": "r²SCAN supercell, relaxed in a fixed cell and corrected for its strain", "program": "dft", "known_error": "In pure non-magnetic metals, plain r²SCAN missed 22 measured heats of solution by 0.13 eV on average and up to 0.5, 32 changes of volume by 0.6 Å³ and up to 3.8, with transition metals' the worst, and 18 bindings with a vacancy by 0.07 eV and up to 0.2, and all three heats at saturation were 0.3 to 0.7 eV too high; no compound was checked; no magnet was checked in this functional."}, "notes": ["One atom of Pd took the place of one of Co or Ca or Ge in an antiferromagnetic supercell of 80 atoms that repeats every 11.2 Å, and the atoms were relaxed in the fixed cell. Each of three unlike sites was calculated."], "caution": "Some of these results are doubtful; see the notes after them.", "structure": {"cell": {"a": 3.946, "c": 10.279}, "sites": [["Ca", "2a", 0, 0, 0], ["Co", "4d", 0, 0.5, 0.25], ["Ge", "4e", 0, 0, 0.368]], "relaxed_in": "r²SCAN", "starting_structure": "a calculated one from the Materials Project"}, "values": {"replaces": "Co", "heat_of_solution_from_its_element_eV": -0.76, "chemical_potential_of_the_replaced_atom_for_that_heat_from_its_element_eV": -0.16, "heat_of_solution_at_saturation_eV": 0.22, "change_of_volume_Å3_per_solute_atom": 6.9}, "ground_state": {"method": "r²SCAN", "program": "dft", "energy_above_hull_meV_per_atom": 0, "magnetic_order": "antiferromagnetic", "kind_of_order_is_decided_in_this_method": false}, "notes_on_the_results": {"notes": ["Its heat of solution on Co is −0.76 eV, counted from fcc Pd (space group Fm-3m, ferromagnetic in r²SCAN, unlike the real metal; the moments lower that metal by about 10 meV per Pd atom), so dissolving it gives off heat. That is for the growth of the host that favours the solute most, with a chemical potential, counted from the element at 0 K, of −0.16 eV for Co, in equilibrium with solid CaGe₂ from the Materials Project. The heat would be 1.06 eV on Ca and 1.15 eV on Ge, in the growth that favours each. So those differences needn't be site preferences. The Pd prefers the site of Co to that of Ca by 1.82 eV where the host is grown poorest in Co or Ca, and the site of Co to that of Ge by 1.76 eV where it is poorest in Ge. At saturation the heat on Co is 0.22 eV, with chemical potentials, counted from the elements at 0 K, of −0.83 eV for Pd and 0.00 eV for Co, in equilibrium with solid CaPd₂Ge₂ from the Materials Project. The higher the heat at saturation, the less dissolves.", "With the Pd on Co, relaxing moves the nearest atoms: 4 Ge by 0.13 Å outwards. The Pd stays on the site, and as nearest neighbours has 4 Ge at 2.44 Å and 4 Co at 2.79 Å. By the cell's stress and the host's bulk modulus, each atom of Pd would swell the crystal by 6.9 Å³, or 43% of a mean atom's volume. The Pd itself has next to no moment. The cell has a net moment of 0.27 μB.", "On Ca the Pd would change the volume by −7.8 Å³, ends 0.79 Å off the site, and has 4 Ge at 2.65 Å, 2 Co at 2.85 Å and 1 Ca at 3.16 Å. On Ge it would change the volume by +5.5 Å³, and has 1 Ge at 2.43 Å and 4 Co at 2.53 Å.", "No site between the atoms was calculated. Each cell was relaxed again after the Pd had been pushed 0.3 Å off its place, so that no symmetry could hold it. That lowered the cell's energy by 0.17 eV for the lone Pd on Ca, and the results above are for that form. A lower form may still have been missed. Zero-point motion and the entropy of vibrations are left out.", "The remaining notes are on the crystal's structure and ground state.", "The magnetic order is undecided, since the lowest states are too close to rank with confidence. DFT often gives a metal weak moments that the real one lacks, so this one's may not be real."]}, "run_times": {"this_property": ["Choice of a supercell: 4 s on 16 vCPUs (AMD EPYC).", "r²SCAN single point, 15 runs (spin-polarised): from 16 s (10 atoms, 1,176 k-points) to 16 min (80 atoms, 147 k-points) on 16 vCPUs, summing to 51 min.", "r²SCAN single point (80 atoms, 147 k-points, spin-polarised): 18 min on 32 vCPUs (Intel Xeon).", "r²SCAN relaxation in a fixed cell, 10 runs (80 atoms, 16 k-points, spin-polarised): from 78 s (4 steps) to 12 min (5 steps) on 16 vCPUs (Intel Xeon), summing to 51 min.", "Together these used 37 vCPU-hours.", "Its runs, timed or not, include those on the perfect crystal, but not any shared ones behind its elements' energies and its competing phases."]}}